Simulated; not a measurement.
{"formula": "CsNa8B21O36", "space_group": "I-4", "property": "point defect", "of": {"defect": "Co on Na's site", "site_is_one_of": [["Na", "8g", 0.1025, 0.3925, 0.9528], ["Na", "8g", 0.1734, 0.2119, 0.262]]}, "method": {"name": "r²SCAN supercell at one k-point, searched from several starting structures in PBEsol, corrected for its size, and set against HSE06's band edges", "program": "VASP 6.6.1, with our DFT code for the band edges and the permittivity, and pydefect 0.10.1 for the correction", "known_error": "Twenty-nine levels of Ti to Cu, nearly all in tetrahedral semiconductors, were 0.2 eV from measured ones on average, but both in gaps of over 3.5 eV were 0.8 too high; formation energies were 0.5 eV off for Schottky and Frenkel pairs, nearly all in halides, and a like calculation of neutral oxygen vacancies was 0.8 eV off."}, "notes": ["Charges from +4 to −2 were calculated, in a supercell of 132 atoms whose images lie 11.1 Å apart. There, at one mean-value k-point, away from Γ, VASP relaxed 44 defect structures with PBEsol, and then, with r²SCAN, the best at each charge that the defect held. A relaxation stops, often at its first step in the second functional, once it is predicted to gain under 4 meV more in the first or 8 meV in the second, and that gain is counted. One that runs out of steps may have up to 50 meV left. The size correction (after Kumagai and Oba) uses a static permittivity of 7.7 to 8.4 by axis.", "Only the nearest neighbours are listed, so longer bonds may be left out.", "The remaining notes are on the crystal's structure and ground state.", "The gap in r²SCAN is typically 20 to 30% too narrow, by our tests."], "caution": "Some of these results are doubtful; see the notes after them.", "values": {"stable_charges": null, "transition_levels": null, "formation_energy_with_fermi_level_at_valence_band_top_eV": null, "formation_energy_with_fermi_level_in_mid_gap_eV": null}, "structure": {"cell": {"a": 15.045, "c": 6.599}, "sites": [["Cs", "2a", 0, 0, 0], ["Na", "8g", 0.1025, 0.3925, 0.9528], ["Na", "8g", 0.1734, 0.2119, 0.262], ["B", "2c", 0, 0.5, 0.25], ["B", "8g", 0.0177, 0.7851, 0.4811], ["B", "8g", 0.0463, 0.7374, 0.8413], ["B", "8g", 0.0878, 0.6135, 0.0722], ["B", "8g", 0.1044, 0.2131, 0.7226], ["B", "8g", 0.1182, 0.7688, 0.1728], ["O", "8g", 0.0258, 0.4225, 0.3735], ["O", "8g", 0.0414, 0.8021, 0.2892], ["O", "8g", 0.0501, 0.2436, 0.8709], ["O", "8g", 0.0559, 0.6407, 0.8878], ["O", "8g", 0.0708, 0.1952, 0.5305], ["O", "8g", 0.0722, 0.7503, 0.626], ["O", "8g", 0.1034, 0.7909, 0.9629], ["O", "8g", 0.1286, 0.6708, 0.2031], ["O", "8g", 0.193, 0.2024, 0.7541]], "relaxed_in": "r²SCAN", "starting_structure": "a calculated one from the Open Quantum Materials Database"}, "ground_state": {"method": "r²SCAN", "program": "our DFT code", "energy_above_hull_meV_per_atom": 0, "magnetic_order": "none"}, "notes_on_the_results": {"notes": ["The band edges are HSE06's, by our DFT code, 6.6 eV apart. Aligned by the mean electrostatic potential, HSE06's valence-band top lies 0.90 eV below r²SCAN's, and its conduction-band bottom 0.18 eV above r²SCAN's, whose gap is 5.48 eV with the supercell's settings. Unless it is said below, a deep level stays put while those edges move, so its depth changes by that edge's shift.", "The defect's levels aren't settled, since at a charge of +4, +3, −1 and −2 a run didn't finish or didn't settle.", "The study goes on without counting those runs of the defect, so none of the numbers below is settled. That leaves no calculated state at a charge of +4 and +3, though one there may be stable. It may lie far lower, so any formation energy below may be far too high, and any charge beyond those that were calculated is a guess. As the Fermi level rises through the gap, the defect's charge goes from +2 to +1, then 0, then −1, then −2. (+2/+1) lies 0.52 eV above the valence-band top and 6.04 eV below the conduction-band bottom. (+1/0) lies 3.99 eV above the valence-band top and 2.57 eV below the conduction-band bottom. (0/−1) lies 5.49 eV above the valence-band top and 1.07 eV below the conduction-band bottom. (−1/−2) lies 6.49 eV above the valence-band top and 0.06 eV below the conduction-band bottom. But one of the defect's orbitals is on the border between those that move with their band edge and those that don't, which leaves its level (+2/+1) unsettled.", "At a charge of +2, with four unpaired electrons and 76% of the atoms' spin on one Co, it has 6 O at 1.98 to 2.42 Å, where Na had 6 O at 2.34 to 2.51 Å. At a charge of +1, with three unpaired electrons and 93% of the atoms' spin on one Co, it has 6 O at 2.03 to 2.45 Å, where Na had 6 O at 2.34 to 2.51 Å. At a charge of 0, with two unpaired electrons and 98% of the atoms' spin on one Co, it has 4 O at 2.12 to 2.28 Å, where Na had 6 O at 2.34 to 2.51 Å (of which 2 O are now 2.94 to 3.00 Å away), and lies 0.5 Å off the site. At a charge of −1, with one unpaired electron and 83% of the atoms' spin on one Co, it has 3 O at 1.93 to 2.40 Å and 2 B at 2.04 to 2.15 Å, where Na had 6 O at 2.34 to 2.51 Å (of which 3 O are now 2.79 to 3.75 Å away), and lies 1.4 Å off the site. At a charge of −2, it has 2 B at 1.88 to 1.95 Å and 2 O at 1.88 to 1.92 Å, where Na had 6 O at 2.34 to 2.51 Å (of which 4 O are now 2.76 to 3.96 Å away), and lies 1.6 Å off the site, and one Na atom has moved 0.8 Å towards the defect's site.", "Formation energy, not settled: 1.60 eV with the Fermi level in mid-gap (−2.20 eV at the valence-band top and 1.18 eV at the conduction-band bottom), under the conditions of growth that favour the defect most, with chemical potentials, counted from the elements at 0 K, of 0.00 eV for Co and −1.99 eV for Na, in equilibrium with elemental Co, solid Na₃B₇O₁₂ from the Materials Project, solid Cs₂Na₂B₁₀O₁₇ from the Materials Project and solid Co₃O₄ from the Materials Project. Where the energy is below zero, the defect would form until it had moved the Fermi level.", "At a charge of 0 the defect can capture a hole from the valence-band top, which frees 3.99 eV. Its luminescence isn't settled, since its levels aren't, so these numbers are only for information. The atoms then move, by 8.7 amu^½ Å in mass-weighted distance, and give 1.41 eV to phonons, so the emission peaks at 2.58 eV. Of that relaxation, 0.53 eV is the correction for the cell's size, mostly for the ions' polarisation beyond it. The motion and its forces are only those within the cell. By the forces that set off that motion, the phonons' mean energy is 85 meV, and so the Huang–Rhys factor is 17. That makes the band 0.81 eV wide at half its height in the cold, and 0.85 eV at 300 K. The two states' parabolas cross 1.2 eV up, which is the classical barrier to capture without light. Any error in HSE06's gap passes into these energies.", "At a charge of +4, +3, +2, −1 and −2 at least one starting structure didn't settle, or rearranged the whole cell, and is left out. It didn't settle on every site, so a lower one may have been missed. Where Co has a partly filled d or f shell, its levels are less sure, since r²SCAN misplaces such a shell. That near the conduction-band bottom, and at so high a charge, (−1/−2) may not lie in the gap at all, given the error of the correction for the cell's size."]}, "run_times": {"this_property": ["Our DFT code, r²SCAN single point (66 atoms, 24 k-points): 8 s on 16 vCPUs (AMD EPYC).", "Our DFT code, HSE06 single point (66 atoms, 3×3×3 k-mesh): 4.5 min on 32 vCPUs (Intel Xeon).", "Our DFT code, r²SCAN single point with band energies (66 atoms, 24 k-points, bands at 4 k-points): 14 s on 16 vCPUs (AMD EPYC).", "Our DFT code, r²SCAN DFPT Γ-point phonons, permittivity and Born charges with their ground state (66 atoms, 24 k-points): 1.9 h on 16 vCPUs (AMD EPYC).", "pydefect, finite-size charge corrections, 29 runs: 2 to 4 s each on 4 vCPUs, summing to 71 s.", "Its runs, timed or not, include those on the perfect crystal, and any on an element, but not those behind its hull of competing phases."]}}